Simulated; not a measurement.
{"formula": "BaSrPd4Sn2", "space_group": "P-6m2", "property": "relaxed structure and formation energy", "method": {"name": "r²SCAN", "program": "dft", "known_error": "On alloys and other crystals with few anions or none in our tests, it missed measured formation enthalpies by 0.05 eV per atom and volumes by 1.5% on average. Its competing phases and elements may have used any of our builds. Put on one zero, their energies agreed within 0.13 meV per atom in nine of ten, but about one magnetic run in fifty ended in another state."}, "notes": ["A learned potential took the relaxation's first steps, and DFT finished it. No distortion of lower symmetry was looked for, except any that an order of spins or orbitals brings, so the crystal may be unstable against one.", "The values with spin–orbit coupling rest on a further run, with no atom moved. All the others leave it out.", "The hull is built from a list of measured and predicted phases of these elements, in the same method. Most of those were relaxed by a learned potential and then loosely by DFT, which in a few left the potential's cell as it was.", "In our tests the cohesive energies of 22 transition metals missed by 0.4 eV per atom on average, and a compound carries its elements' errors in proportion.", "The states at the Fermi level are averaged over about 0.1 eV.", "A label such as Pd1 counts that element's sites, in the structure's order.", "Our list of phases has no other structure of this formula, so none was compared.", "r²SCAN puts grey tin, the reference for Sn, about 0.1 eV per atom too far below white tin, the metal (against the real difference in Mehl et al., arXiv:2010.07168). So a metal's formation energy can be about 0.1 eV too high for each Sn atom, as our fit to measured intermetallics also finds, with a wide scatter. That changes its energy above the hull only where elemental Sn is a competing phase."], "values": {"formation_energy_eV_per_atom": -0.731, "energy_above_hull_meV_per_atom": 19, "cohesive_energy_eV_per_atom": 4.08, "band_gap_eV": 0.0, "states_at_fermi_level_per_eV_per_atom": 0.56, "unenhanced_sommerfeld_coefficient_mJ_per_K2_per_mol_of_atoms": 1.32, "density_g_per_cm3": 7.38, "volume_Å3_per_atom": 24.98, "magnetic_order": "none", "formation_energy_with_spin_orbit_eV_per_atom": -0.728, "band_gap_with_spin_orbit_eV": 0.0, "states_at_fermi_level_with_spin_orbit_per_eV_per_atom": 0.56, "dimensions_of_bonding": 3, "is_polar": false, "nearest_neighbours_Å": {"Pd–Sn": 2.71, "Sr–Pd": 3.1, "Ba–Pd": 3.28}, "neighbours": {"Ba": "8 Pd (2 at 3.28 and 6 at 3.53 Å) and 6 Sn at 3.87 Å", "Sr": "8 Pd (2 at 3.10 and 6 at 3.41 Å) and 6 Sn at 3.73 Å", "Pd1": "3 Sn at 2.71 Å, 3 Pd at 2.83 Å, 1 Ba at 3.28 Å and 3 Sr at 3.41 Å", "Pd2": "3 Sn at 2.71 Å, 3 Pd at 2.83 Å, 1 Sr at 3.10 Å and 3 Ba at 3.53 Å", "Sn": "6 Pd at 2.71 Å, 3 Sr at 3.73 Å and 3 Ba at 3.87 Å [distorted icosahedron]"}, "lowest_mixture_of_other_formulas": [{"formula": "BaPd2Sn", "space_group": "Pmmn", "share_of_atoms": 0.5, "formation_energy_eV_per_atom": -0.755, "structure_is_from": "Alexandria"}, {"formula": "SrPd2Sn", "space_group": "Pnma", "share_of_atoms": 0.5, "formation_energy_eV_per_atom": -0.744, "structure_is_from": "Alexandria"}], "energy_above_that_mixture_meV_per_atom": 19}, "structure": {"cell": {"a": 4.617, "c": 10.828}, "sites": [["Ba", "1a", 0, 0, 0], ["Sr", "1d", "1/3", "2/3", 0.5], ["Pd", "2g", 0, 0, 0.3031], ["Pd", "2h", "1/3", "2/3", 0.2141], ["Sn", "2i", "2/3", "1/3", 0.2592]], "relaxed_in": "r²SCAN", "before_relaxation": {"source": "a calculated one from the Open Quantum Materials Database", "space_group": "P-6m2", "cell": {"a": 4.646, "c": 10.636}, "sites": [["Ba", "1a", 0, 0, 0], ["Sr", "1d", "1/3", "2/3", 0.5], ["Pd", "2g", 0, 0, 0.3083], ["Pd", "2h", "1/3", "2/3", 0.2112], ["Sn", "2i", "2/3", "1/3", 0.2586]]}}, "notes_on_the_results": {"notes": ["The formation energy is relative to bcc Ba, fcc Sr (ferromagnetic in r²SCAN, unlike the real metal; the moments lower that metal by about 8 meV per Sr atom), fcc Pd (ferromagnetic in r²SCAN, unlike the real metal; the moments lower that metal by about 10 meV per Pd atom) and grey Sn.", "No lower state came from starting with parallel or opposed spins."]}, "run_times": {"relaxation_and_ground_state": ["The learned potential PET-MAD, first guess at the structure, which DFT may not use (8 atoms): 10 s on 4 vCPUs (Intel Xeon).", "r²SCAN single point, 10 runs: from 8 s (8 atoms, 75 k-points, spin-polarised) to 34 s (16 atoms, 128 k-points, spin-polarised, light settings) on 4 vCPUs (AMD EPYC), summing to 3.2 min.", "r²SCAN single point (16 atoms, 128 k-points, spin-polarised, light settings): 19 s on 16 vCPUs (AMD EPYC).", "r²SCAN relaxation (8 atoms, 256 k-points, 5 steps): 18 s on 4 vCPUs (AMD EPYC).", "r²SCAN relaxation (8 atoms, 605 k-points, 4 steps): 12 s on 16 vCPUs (AMD EPYC).", "r²SCAN single point with band energies (8 atoms, 324 k-points, bands at 104 k-points): 37 s on 4 vCPUs (AMD EPYC).", "r²SCAN single point with density of states (8 atoms, 147 k-points, 1,176-point k-mesh for the density of states): 24 s on 4 vCPUs (AMD EPYC).", "r²SCAN+SOC single point with density of states (8 atoms, 147 k-points, 1,176-point k-mesh for the density of states): 30 s on 16 vCPUs (AMD EPYC).", "Together these used 35 vCPU-minutes."]}}